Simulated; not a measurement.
{"formula": "CuC8H16S4I", "space_group": "I4", "property": "effective masses", "method": {"name": "r²SCAN+rVV10 without spin–orbit coupling or phonons, as the bare bands' conductivity masses, averaged over each edge's carriers at 300 K", "program": "The DFT code and BoltzTraP2 26.3.1"}, "notes": ["A carrier's mass is the harmonic mean over directions.", "The distance to the next band is the least at one k-point, among the states within 0.1 eV of the edge.", "A density-of-states mass gives the effective density of states at 300 K, and can lie under the conductivity mass where a band isn't parabolic.", "Values are capped at 50 mₑ. A heavier mass is only rough, and the interpolation's noise can make it far too light.", "Coordinates of k are in the reciprocal axes of the conventional cell.", "The remaining notes are on the crystal's structure and ground state.", "r²SCAN binds monovalent Cu in halides too weakly against divalent Cu and the metal, by 0.3 to 0.5 eV for each Cu atom in our tests against measurement. So it makes the real CuCl, CuBr and CuI unstable, and halides with less Cu too stable.", "r²SCAN+rVV10 puts Cu's and Ag's filled d levels too high, so such a compound's gap is typically 0.6 to 1.1 eV too narrow, and can close."], "caution": "Some of these results are doubtful; see the notes after them.", "values": {"electron_mass_mₑ": 1.7, "electron_masses_by_direction_mₑ": {"in the ab plane": 1.7, "along c": 1.6}, "electron_density_of_states_mass_mₑ": 2.2, "effective_density_of_conduction_states_at_300_K_per_cm3": 8.4e+19, "conduction_bottom_at": "near k = (0, 0, 0.48)", "distance_to_the_next_conduction_band_eV": 0.51, "hole_mass_mₑ": 43, "hole_masses_by_direction_mₑ": {"in the ab plane": 33, "along c": "over 50"}, "hole_density_of_states_mass_mₑ": 24, "effective_density_of_valence_states_at_300_K_per_cm3": 3e+21, "valence_top_at": "zone-boundary point k = (0.5, 0.5, 0)", "distance_to_the_next_valence_band_eV": 0.69}, "structure": {"cell": {"a": 8.807, "c": 8.234}, "sites": [["Cu", "2a", 0, 0, -0.0121], ["C", "8c", 0.1097, 0.3145, 0.7823], ["C", "8c", 0.1836, 0.7939, 0.7209], ["H", "8c", 0.0776, 0.3869, 0.6802], ["H", "8c", 0.1169, 0.8539, 0.6291], ["H", "8c", 0.115, 0.6742, 0.3668], ["H", "8c", 0.1897, 0.2696, 0.1685], ["S", "8c", 0.0608, 0.7419, 0.8891], ["I", "2a", 0, 0, 0.3061]], "relaxed_in": "r²SCAN+rVV10", "starting_structure": "a measured one from the Crystallography Open Database"}, "ground_state": {"method": "r²SCAN+rVV10", "program": "dft", "energy_above_hull_meV_per_atom": 68, "magnetic_order": "none"}, "notes_on_the_results": {"notes": ["Holes, whose edge lies at the zone-boundary point k = (0.5, 0.5, 0): 32.7 mₑ in the ab plane and 120 along c, with a harmonic mean of 43.1. Their density-of-states mass, with all bands and valleys, is 24.1 mₑ. At the edge's own wavevector, the next band lies 0.86 eV lower. Among the states within 0.1 eV of the edge, that vertical distance falls to about 0.69 eV."], "on_the_method": {"known_error": "We have no test on crystals of molecules or on bands as narrow as its holes', whose masses depend strongly on the functional, and whose real carriers often hop as small polarons."}}, "run_times": {"this_property": ["r²SCAN+rVV10 single point with band energies, 5 runs (30 atoms, 3×3×3 k-mesh): from 8 s (bands at 32 k-points) to 30 s (bands at 320 k-points) on 16 vCPUs (AMD EPYC), summing to 1.7 min.", "BoltzTraP2, band interpolation and Boltzmann transport (30 atoms, 3 bands, 321 irreducible k-points): 4 s on 4 vCPUs (AMD EPYC).", "Together these used 27 vCPU-minutes."]}}